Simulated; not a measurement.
{"formula": "Ba2Cu2SbAs", "space_group": "P-6m2", "property": "relaxed structure and formation energy", "method": {"name": "r²SCAN+rVV10", "program": "dft"}, "notes": ["A learned potential took the relaxation's first steps, and DFT finished it. No distortion of lower symmetry was looked for, except any that an order of spins or orbitals brings, so the crystal may be unstable against one.", "The values with spin–orbit coupling rest on a further run, with no atom moved. All the others leave it out.", "The hull is built from a list of measured and predicted phases of these elements, in the same method. Most of those were relaxed by a learned potential and then loosely by DFT, which in a few left the potential's cell as it was.", "In our tests the cohesive energies of 22 transition metals missed by 0.4 eV per atom on average, and a compound carries its elements' errors in proportion.", "The states at the Fermi level are averaged over about 0.1 eV.", "A label such as Cu1 counts that element's sites, in the structure's order.", "The formation energy is relative to bcc Ba, fcc Cu, rhombohedral Sb and grey As.", "Our list of phases has no other structure of this formula, so none was compared."], "structure": {"cell": {"a": 4.45, "c": 9.359}, "sites": [["Ba", "2g", 0, 0, 0.2398], ["Cu", "1c", "1/3", "2/3", 0], ["Cu", "1f", "2/3", "1/3", 0.5], ["Sb", "1d", "1/3", "2/3", 0.5], ["As", "1e", "2/3", "1/3", 0]], "relaxed_in": "r²SCAN+rVV10", "before_relaxation": {"source": "a calculated one from the Open Quantum Materials Database", "space_group": "P-6m2", "cell": {"a": 4.507, "c": 9.455}, "sites": [["Ba", "2g", 0, 0, 0.2402], ["Cu", "1c", "1/3", "2/3", 0], ["Cu", "1f", "2/3", "1/3", 0.5], ["Sb", "1d", "1/3", "2/3", 0.5], ["As", "1e", "2/3", "1/3", 0]]}}, "values": {"formation_energy_eV_per_atom": -0.858, "energy_above_hull_meV_per_atom": 17, "cohesive_energy_eV_per_atom": 3.95, "band_gap_eV": 0.0, "states_at_fermi_level_per_eV_per_atom": 0.11, "unenhanced_sommerfeld_coefficient_mJ_per_K2_per_mol_of_atoms": 0.27, "density_g_per_cm3": 6.19, "volume_Å3_per_atom": 26.75, "magnetic_order": "none", "formation_energy_with_spin_orbit_eV_per_atom": -0.859, "band_gap_with_spin_orbit_eV": 0.0, "states_at_fermi_level_with_spin_orbit_per_eV_per_atom": 0.12, "dimensions_of_bonding": 3, "is_polar": false, "nearest_neighbours_Å": {"Cu–As": 2.57, "Cu–Sb": 2.57, "Ba–Cu": 3.41}, "neighbours": {"Ba": "6 Cu (3 at 3.41 and 3 at 3.54 Å), 3 As at 3.41 Å and 3 Sb at 3.54 Å", "Cu1": "3 As at 2.57 Å and 6 Ba at 3.41 Å [CuAs₃ trigonal plane]", "Cu2": "3 Sb at 2.57 Å and 6 Ba at 3.54 Å", "Sb": "3 Cu at 2.57 Å and 6 Ba at 3.54 Å", "As": "3 Cu at 2.57 Å and 6 Ba at 3.41 Å"}, "lowest_mixture_of_other_formulas": [{"formula": "BaCuAs", "space_group": "P6_3/mmc", "share_of_atoms": 0.5, "formation_energy_eV_per_atom": -0.912, "structure_is_from": "the Materials Project"}, {"formula": "BaCuSb", "space_group": "P6_3/mmc", "share_of_atoms": 0.5, "formation_energy_eV_per_atom": -0.837, "structure_is_from": "the Materials Project"}], "energy_above_that_mixture_meV_per_atom": 17}, "notes_on_the_results": {"notes": ["Through its 3 As, Ba shares a face with 1 Ba, edges with 3 Cu, and corners with 12 Ba (Ba–As–Ba 81 to 136°) and 3 Cu. Through its 3 As, Cu1 shares edges with 6 Ba, and corners with 6 Ba and 6 Cu (Cu–As–Cu 120°). That count leaves out Sb.", "No lower state came from starting with parallel spins.", "It has no gap, as the valence and conduction bands overlap, by at least 0.32 eV.", "With spin–orbit coupling it has no gap, as the valence and conduction bands overlap by at least 0.41 eV. Without it there is none, as they overlap by at least 0.32 eV. The two overlaps come from different k-points, so a change in them needn't all be the coupling's."], "on_the_method": {"known_error": "On compounds with a large volume per atom in our tests, it missed measured formation enthalpies by 0.06 eV per atom and volumes by 1.7% on average. Its competing phases and elements may have used any of our builds. Put on one zero, their energies agreed within 0.13 meV per atom in nine of ten, but about one magnetic run in fifty ended in another state."}}, "run_times": {"relaxation_and_ground_state": ["The learned potential PET-MAD, first guess at the structure, which DFT may not use (6 atoms): 13 s on 4 vCPUs (AMD EPYC).", "r²SCAN+rVV10 single point, 5 runs (6 atoms): from 8 s (256 k-points, light settings) to 17 s (726 k-points) on 4 vCPUs (AMD EPYC), summing to 63 s.", "r²SCAN+rVV10 relaxation (6 atoms, 324 k-points, 5 steps): 21 s on 4 vCPUs (AMD EPYC).", "r²SCAN+rVV10 single point with band energies, 2 runs (6 atoms, 405 k-points): 7 s (bands at 360 k-points) and 9 s (bands at 128 k-points) on 16 vCPUs (AMD EPYC).", "r²SCAN+rVV10 single point with band energies, 2 runs (6 atoms, 405 k-points): 13 s (bands at 10 k-points) and 16 s (bands at 18 k-points) on 4 vCPUs (AMD EPYC).", "r²SCAN+rVV10 single point with density of states (6 atoms, 147 k-points, 1,176-point k-mesh for the density of states): 21 s on 4 vCPUs (AMD EPYC).", "r²SCAN+rVV10+SOC single point with density of states (6 atoms, 147 k-points, 1,176-point k-mesh for the density of states): 19 s on 16 vCPUs (AMD EPYC).", "r²SCAN+rVV10+SOC single point with band energies (6 atoms, 147 k-points, bands at 10 k-points): 10 s on 16 vCPUs (AMD EPYC).", "Together these used 22 vCPU-minutes."]}}